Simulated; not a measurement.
{"material": "HfO2 with Ba on 3.12% of the cation sites and compensating vacancies on 1.56% of the O sites, as a (001) film at +2% biaxial strain", "series": ["Fluorite oxides with 1 Ba on cation sites and 1 anion vacancy, in a cell of 32 formula units, as a (001) film at +2% strain: the host changes", "HfO2 with 1 X on cation sites and 1 anion vacancy, in a cell of 32 formula units, as a (001) film at +2% strain: the element X changes", "HfO2 with 1 Ba on cation sites and 1 anion vacancy, in a cell of 32 formula units, as a (001) film: the strain changes", "HfO2 with n Ba on cation sites and n anion vacancies, in a cell of 32 formula units, as a (001) film at +2% strain: the number n changes"], "method": "Plane-wave PAW DFT in our DFT code, with static nuclei, in a neutral periodic cell of 32 formula units, Hf31BaO63. Structures were searched with the learned potential PET-MAD, which also proposed the steps, and relaxed on r²SCAN+rVV10's forces at the k-point (¼, ¼, ¼). Values in r²SCAN, PBEsol and LDA are each relaxed again in that functional, on its own lattice, and HSE06's are single points on the r²SCAN+rVV10 structures. Energies, gaps and charges are taken on four k-points that include Γ, after a search for lower electronic states, which also tries spin in the main method, and in the others if the gap is narrow. A gap is between the last filled and the first empty level there, a defect's included. The smooth cutoff is centred at 570 eV, or 510 eV in HSE06. The film is a bulk cell with no surfaces, whose plane is held at this strain from the same composition's stress-free polar phase (positive is tensile). It can stretch and shear out of that plane. The polar phase's long axis is a, its polar and spacer layers alternate along b, and its polar axis is c. Space groups are those of the pure oxides. Each phase was tested for a plateau by relaxing its atoms further, towards 0.001 eV/Å, and then its cell if they moved, and any fall of over 0.5 meV per formula unit was kept. The cations are in one fixed quasi-random arrangement. Coordinations are Hoppe's effective ones, with their weighted bond lengths. PET-MAD tried each compensating vacancy or guest anion on each site in turn, separately in each stress-free phase. The search for the tetragonal phase leans against forms in which Hf and Zr lose their eighth bond, and of two searches for a sevenfold phase, one that keeps it whole is preferred to one that half collapses. Each rival phase is clamped to the same plane, in the lowest of the orientations that fit it best. The polar phase has the film's named orientation, and is listed again in its own lowest one, which is the fair match for its rivals. Lattices are in the first one's axes. The orientations that are tried follow the pure phase's shape and symmetry, so with dopants or vacancies an untried one can lie lower. The other methods keep the main one's orientations, which needn't be their lowest, as the functionals differ in how far they favour a denser one. A phase that wasn't found may last in an orientation that fits less well. Two cells' levels are lined up by the mean electrostatic potential at their O atoms. There is no vibrational, surface or interface energy.", "known_errors": ["The checks against measurements give mean differences, for r²SCAN+rVV10 unless another method is named. Our marks were set beforehand. A value's is in brackets, and changes between compositions or stresses have to be within 50% of their size, with 80% going the right way.", "The polar phase's lattice constants, against measured ones of HfO2 with Ce, Y or Zr and of ZrO2: 0.6% off on 16 values (mark 1%). This met our marks.", "The HSE06 gap, against a film of Hf0.5Zr0.5O2: 6% too high on 1 value (mark 10%). This met our marks.", "The tetragonal phase's energy over the monoclinic's at 0 K, against the heats of that change in hot HfO2 and ZrO2: 28% too high on 2 values (mark 30%); the change is 98% off. This missed our marks.", "Whether the dopants with which one lab found a high remanent polarisation (Y, La, Sr, Ba, Nd, Sm and Er) favour polar over monoclinic HfO2, at 6.25%, more than those with a low one (Al, Ga, In, Mg, Co and Ni): 42 of 42 pairs go the right way. This met our marks. The order within either group wasn't tested.", "Which way HfO2's phases move with more Y, Sr, Ba, Mg or Ce, against experiment: 5 of 6 go the right way. This met our marks. The wrong one is Mg's.", "Other dopants weren't checked, nor the effects of vacancies or strain.", "VASP's r²SCAN+rVV10 differs by 6% on 23 energies (of 36 meV per formula unit on average).", "In undoped crystals, on 33 energies (of 47 meV per formula unit on average), the differences from the RPA are 6% for r²SCAN+rVV10, 33% for r²SCAN, 13% for PBEsol, 35% for LDA and 50% for HSE06.", "A doped cell's stress-free phases are searched twice, the second time harder. So a lower form may remain.", "Another quasi-random arrangement of the dopants changed 84 energies between phases by 24% on average, and 28 meV per formula unit at most."], "doubts": ["Some of these results are doubtful; see the notes after them."], "energy_over_the_polar_phase_meV_per_formula_unit": {"monoclinic (P2₁/c)": {"r²SCAN+rVV10": -53.7, "r²SCAN": -70.9, "PBEsol": -69.7, "LDA": -59.4, "HSE06": -69.9, "methods_agree_on_the_sign": "yes"}, "antipolar orthorhombic (Pbca)": {"r²SCAN+rVV10": -34.2, "r²SCAN": -28.2, "PBEsol": -30.6, "LDA": -33.9, "HSE06": -21.7, "methods_agree_on_the_sign": "yes"}, "tetragonal (P4₂/nmc)": {"r²SCAN+rVV10": 76.2, "PBEsol": 68.8, "LDA": 74.6, "HSE06": 69.7, "methods_agree_on_the_sign": "yes among these, but there is no value in r²SCAN"}, "best-oriented polar": {"r²SCAN+rVV10": -16.8, "r²SCAN": -16.4, "PBEsol": -15.4, "LDA": -15.8, "HSE06": -11.7, "methods_agree_on_the_sign": "yes"}}, "lowest_of_these": {"r²SCAN+rVV10": "monoclinic", "r²SCAN": "monoclinic", "PBEsol": "monoclinic", "LDA": "monoclinic", "HSE06": "monoclinic"}, "changes": {"from": "HfO2 with Ba on 3.12% of the cation sites and compensating vacancies on 1.56% of the O sites, as a (001) film at 0% biaxial strain", "the monoclinic (P2₁/c) phase's energy over that of the polar phase in the film's named orientation, in meV per formula unit": {"r²SCAN+rVV10": -29.4, "r²SCAN": -33.1, "PBEsol": -30.9, "LDA": -30.5, "HSE06": -27.7, "methods_agree_on_the_sign": "yes"}, "the antipolar orthorhombic (Pbca) phase's energy over that of the polar phase in the film's named orientation, in meV per formula unit": {"r²SCAN+rVV10": -15.2, "r²SCAN": -11.8, "PBEsol": -14.4, "LDA": -16.9, "HSE06": -5.0, "methods_agree_on_the_sign": "yes"}, "the tetragonal (P4₂/nmc) phase's energy over that of the polar phase in the film's named orientation, in meV per formula unit": {"r²SCAN+rVV10": -0.9, "PBEsol": 0.6, "LDA": 8.5, "HSE06": 0.9, "methods_agree_on_the_sign": "too close to tell among these, but there is no value in r²SCAN", "note": "In the other case the tetragonal cell has lost many of its eighth bonds."}, "the best-oriented polar phase's energy over that of the polar phase in the film's named orientation, in meV per formula unit": {"r²SCAN+rVV10": -16.8, "r²SCAN": -16.4, "PBEsol": -15.4, "LDA": -15.8, "HSE06": -11.7, "methods_agree_on_the_sign": "yes"}, "the polar phase's gap, in eV": {"r²SCAN+rVV10": -0.22, "r²SCAN": -0.18, "PBEsol": -0.18, "LDA": -0.22, "HSE06": -0.22, "methods_agree_on_the_sign": "yes"}, "the polar phase's last filled and first empty levels, in eV": {"HSE06": [0.04, -0.18]}}, "phases": {"polar orthorhombic (Pca2₁)": {"search": "PET-MAD relaxed 17 starts, of which 17 kept this phase, and r²SCAN+rVV10 refined 1.", "r²SCAN+rVV10": {"a_b_c_A": [5.358, 5.119, 5.015], "angles_deg": [90.1, 90.0, 90.0], "volume_per_cation_site_A3": 34.39, "by_element": {"Ba": {"coordination": 7.0, "bond_A": 2.61, "bader_charge_e": 1.53}, "Hf": {"coordination": 6.5, "bond_A": 2.138, "bader_charge_e": 2.73}, "O": {"coordination": 3.3, "bond_A": 2.14, "bader_charge_e": -1.37}}, "mean_anion_shifts_from_fluorite_A": {"tetragonal_along_a": 0.374, "polar_along_c": 0.263, "antipolar_along_c": 0.273}, "mean_stress_in_the_plane_GPa": 8.0, "rms_shift_from_the_pure_phase_A": 0.13}, "r²SCAN": {"a_b_c_A": [5.375, 5.134, 5.036], "angles_deg": [90.1, 89.9, 90.0]}, "PBEsol": {"a_b_c_A": [5.354, 5.121, 5.011], "angles_deg": [90.1, 90.0, 90.0]}, "LDA": {"a_b_c_A": [5.306, 5.078, 4.96], "angles_deg": [90.1, 90.1, 90.0]}, "gap_eV": {"r²SCAN+rVV10": 4.28, "r²SCAN": 4.34, "PBEsol": 3.75, "LDA": 3.7, "HSE06": 5.36}, "lowest_sites_found": [{"what": "anion vacancy", "bonded_sites": ["Ba", "Hf", "Hf"], "nearest_dopant_A": 2.1}]}, "monoclinic (P2₁/c)": {"search": "PET-MAD relaxed 20 starts, of which 20 kept this phase, and r²SCAN+rVV10 refined 2.", "r²SCAN+rVV10": {"a_b_c_A": [5.358, 5.119, 5.126], "angles_deg": [90.2, 99.5, 90.0], "volume_per_cation_site_A3": 34.67, "by_element": {"Ba": {"coordination": 5.7, "bond_A": 2.526, "bader_charge_e": 1.54}, "Hf": {"coordination": 6.6, "bond_A": 2.121, "bader_charge_e": 2.72}, "O": {"coordination": 3.3, "bond_A": 2.124, "bader_charge_e": -1.36}}, "mean_stress_in_the_plane_GPa": -0.8}, "r²SCAN": {"a_b_c_A": [5.375, 5.134, 5.142], "angles_deg": [90.2, 99.5, 90.0]}, "PBEsol": {"a_b_c_A": [5.354, 5.121, 5.129], "angles_deg": [90.2, 99.8, 90.0]}, "LDA": {"a_b_c_A": [5.306, 5.078, 5.085], "angles_deg": [90.2, 99.8, 90.0]}, "gap_eV": {"r²SCAN+rVV10": 4.55, "r²SCAN": 4.58, "PBEsol": 3.97, "LDA": 3.92, "HSE06": 5.63}, "last_filled_and_first_empty_levels'_shifts_from_the_polar_phase_eV": {"HSE06": [0.02, 0.29]}, "lowest_sites_found": [{"what": "anion vacancy", "bonded_sites": ["Ba", "Hf", "Hf"], "nearest_dopant_A": 2.1}]}, "antipolar orthorhombic (Pbca)": {"search": "PET-MAD relaxed 18 starts, of which 18 kept this phase, and r²SCAN+rVV10 refined 1.", "r²SCAN+rVV10": {"a_b_c_A": [5.358, 5.119, 4.933], "angles_deg": [89.8, 89.7, 90.0], "volume_per_cation_site_A3": 33.83, "by_element": {"Ba": {"coordination": 7.4, "bond_A": 2.64, "bader_charge_e": 1.54}, "Hf": {"coordination": 6.7, "bond_A": 2.14, "bader_charge_e": 2.73}, "O": {"coordination": 3.3, "bond_A": 2.139, "bader_charge_e": -1.37}}, "mean_stress_in_the_plane_GPa": 6.0}, "r²SCAN": {"a_b_c_A": [5.375, 5.134, 4.949], "angles_deg": [89.8, 89.8, 90.0]}, "PBEsol": {"a_b_c_A": [5.354, 5.121, 4.931], "angles_deg": [89.8, 89.8, 90.0]}, "LDA": {"a_b_c_A": [5.306, 5.078, 4.886], "angles_deg": [89.8, 89.8, 90.0]}, "gap_eV": {"r²SCAN+rVV10": 4.63, "r²SCAN": 4.64, "PBEsol": 4.07, "LDA": 4.03, "HSE06": 5.77}, "last_filled_and_first_empty_levels'_shifts_from_the_polar_phase_eV": {"HSE06": [-0.15, 0.26]}, "lowest_sites_found": [{"what": "anion vacancy", "bonded_sites": ["Ba", "Hf", "Hf"], "nearest_dopant_A": 2.0}]}, "tetragonal (P4₂/nmc)": {"search": "PET-MAD relaxed 17 starts, of which 17 kept this phase, and r²SCAN+rVV10 refined 1.", "r²SCAN+rVV10": {"a_b_c_A": [5.358, 5.119, 5.043], "angles_deg": [90.5, 89.2, 90.0], "volume_per_cation_site_A3": 34.58, "by_element": {"Ba": {"coordination": 7.8, "bond_A": 2.645, "bader_charge_e": 1.55}, "Hf": {"coordination": 6.2, "bond_A": 2.124, "bader_charge_e": 2.73}, "O": {"coordination": 3.1, "bond_A": 2.129, "bader_charge_e": -1.37}}, "mean_stress_in_the_plane_GPa": 5.7, "rms_shift_from_the_pure_phase_A": 0.36, "share_of_Hf_and_Zr_with_eight_bonds_of_those_that_vacancies_allow": 0.18}, "PBEsol": {"a_b_c_A": [5.354, 5.121, 5.041], "angles_deg": [90.5, 89.2, 90.0]}, "LDA": {"a_b_c_A": [5.306, 5.078, 4.993], "angles_deg": [90.6, 89.2, 90.0]}, "gap_eV": {"r²SCAN+rVV10": 4.58, "PBEsol": 4.03, "LDA": 4.01, "HSE06": 5.73}, "last_filled_and_first_empty_levels'_shifts_from_the_polar_phase_eV": {"HSE06": [-0.04, 0.33]}, "lowest_sites_found": [{"what": "anion vacancy", "bonded_sites": ["Ba", "Hf", "Hf", "Hf"], "nearest_dopant_A": 2.4}]}, "non-polar orthorhombic (Pbcn)": {"search": "PET-MAD relaxed 2 starts, of which 0 kept this phase, and r²SCAN+rVV10 refined 1.", "not_found": "In r²SCAN+rVV10 it relaxed to a structure nearer to the polar phase. It ended 0.13 Å rms from the pure polar phase, with 0 atoms over 0.7 Å from its sites, and 8% of the way to the antipolar phase. That end lies at -16.8 meV per formula unit from the polar phase."}, "best-oriented polar": {"search": "PET-MAD relaxed 18 starts, of which 18 kept this phase, and r²SCAN+rVV10 refined 2.", "r²SCAN+rVV10": {"a_b_c_A": [5.358, 5.119, 4.969], "angles_deg": [90.1, 90.0, 90.0], "volume_per_cation_site_A3": 34.07, "by_element": {"Ba": {"coordination": 6.8, "bond_A": 2.604, "bader_charge_e": 1.53}, "Hf": {"coordination": 6.5, "bond_A": 2.134, "bader_charge_e": 2.73}, "O": {"coordination": 3.3, "bond_A": 2.135, "bader_charge_e": -1.37}}, "mean_stress_in_the_plane_GPa": 5.3}, "r²SCAN": {"a_b_c_A": [5.375, 5.134, 4.987], "angles_deg": [90.1, 90.0, 90.0]}, "PBEsol": {"a_b_c_A": [5.354, 5.121, 4.968]}, "LDA": {"a_b_c_A": [5.306, 5.078, 4.92], "angles_deg": [90.1, 89.9, 90.0]}, "gap_eV": {"r²SCAN+rVV10": 4.51, "r²SCAN": 4.53, "PBEsol": 3.94, "LDA": 3.92, "HSE06": 5.59}, "last_filled_and_first_empty_levels'_shifts_from_the_polar_phase_eV": {"HSE06": [-0.09, 0.14]}}}, "r²SCAN+rVV10_structure_of_the_polar_phase": {"cell_A": [[10.716, 0.0, 0.0], [0.0, 10.239, 0.0], [-0.007, -0.023, 10.031]], "fractional_positions": {"Ba": "0.9911 0.9721 0.9849", "Hf": "0.0190 0.0097 0.5011; 0.9867 0.2397 0.2450; 0.9855 0.2470 0.7535; 0.0197 0.5136 0.0049; 0.0196 0.5010 0.4962; 0.9846 0.7399 0.2591; 0.9911 0.7315 0.7277; 0.2314 0.0098 0.2509; 0.2379 0.0109 0.7502; 0.2608 0.2400 0.9980; 0.2668 0.2411 0.4997; 0.2365 0.5094 0.2498; 0.2363 0.5074 0.7519; 0.2738 0.7450 0.0026; 0.2723 0.7467 0.5022; 0.5148 0.0127 0.0009; 0.5189 0.0116 0.4987; 0.4817 0.2437 0.2491; 0.4848 0.2441 0.7499; 0.5119 0.5053 0.0013; 0.5170 0.5077 0.5027; 0.4847 0.7445 0.2529; 0.4873 0.7449 0.7502; 0.7354 0.0147 0.2465; 0.7349 0.0134 0.7454; 0.7626 0.2491 0.0033; 0.7708 0.2436 0.4997; 0.7332 0.5059 0.2553; 0.7361 0.5106 0.7524; 0.7475 0.7372 0.0116; 0.7652 0.7462 0.5022", "O": "0.1389 0.1478 0.1295; 0.1139 0.1436 0.3752; 0.1393 0.1406 0.6205; 0.1245 0.1605 0.8663; 0.0687 0.4120 0.1781; 0.1851 0.4070 0.4270; 0.0707 0.4110 0.6759; 0.1856 0.4171 0.9308; 0.1409 0.6460 0.1241; 0.1135 0.6386 0.3752; 0.1404 0.6432 0.6223; 0.1061 0.6511 0.8735; 0.0765 0.9007 0.2105; 0.1895 0.9138 0.4428; 0.0664 0.9105 0.6907; 0.2067 0.9043 0.9214; 0.3861 0.1084 0.1226; 0.3651 0.1097 0.3741; 0.3906 0.1107 0.6235; 0.3662 0.1093 0.8737; 0.3196 0.3450 0.1776; 0.4345 0.3436 0.4288; 0.3191 0.3446 0.6775; 0.4320 0.3430 0.9262; 0.3897 0.6086 0.1266; 0.3635 0.6108 0.3751; 0.3905 0.6095 0.6253; 0.3627 0.6111 0.8742; 0.3246 0.8452 0.1795; 0.4368 0.8448 0.4286; 0.3245 0.8439 0.6780; 0.4482 0.8405 0.9303; 0.6311 0.1460 0.1220; 0.6154 0.1428 0.3712; 0.6387 0.1468 0.6214; 0.6082 0.1396 0.8722; 0.5686 0.4066 0.1770; 0.6829 0.4078 0.4288; 0.5707 0.4123 0.6815; 0.6834 0.4157 0.9290; 0.6323 0.6397 0.1325; 0.6117 0.6435 0.3803; 0.6413 0.6451 0.6301; 0.6098 0.6420 0.8799; 0.5762 0.9049 0.1727; 0.6861 0.9098 0.4259; 0.5723 0.9103 0.6763; 0.7073 0.9119 0.9269; 0.8714 0.1220 0.1294; 0.8676 0.1049 0.3760; 0.8910 0.1115 0.6239; 0.8481 0.1356 0.8625; 0.8212 0.3518 0.1770; 0.9341 0.3415 0.4233; 0.8192 0.3495 0.6715; 0.9300 0.3601 0.9223; 0.8848 0.6133 0.1207; 0.8598 0.6105 0.3741; 0.8886 0.6022 0.6200; 0.8617 0.6487 0.8710; 0.8267 0.8490 0.1697; 0.9367 0.8362 0.4397; 0.8248 0.8464 0.6801"}}, "notes_on_the_results": {"doubts": ["The cell that is listed as tetragonal is so only on average. It has distorted with the cell's own period, and only 18% of the Hf and Zr that could have eight bonds keep them. An undistorted tetragonal phase would lie higher.", "In r²SCAN, the tetragonal phase distorted past our own limits for counting it as that phase. It ended 0.40 Å rms from the pure tetragonal phase, with 4 atoms over 0.7 Å from its sites, and 40% of the way to the polar phase."]}, "run_times": ["one phase's search with PET-MAD, and its r²SCAN+rVV10 relaxations in our DFT code, 5 runs (95 atoms): 402 to 1,576 s each on 4 vCPUs (AMD EPYC).", "one phase's search with PET-MAD, and its r²SCAN+rVV10 relaxations in our DFT code, 5 runs (95 atoms): 531 to 2,092 s each on 8 vCPUs (AMD EPYC).", "tighter r²SCAN+rVV10 relaxations of the phases in our DFT code, 6 runs (95 atoms): 55 to 194 s each on 8 vCPUs (AMD EPYC, Intel Xeon).", "one phase's r²SCAN+rVV10 relaxations in our DFT code as a clamped film, with starts and steps from PET-MAD, 6 runs (95 atoms): 145 to 348 s each on 8 vCPUs (AMD EPYC, Intel Xeon).", "r²SCAN+rVV10 single points in our DFT code, with a search for lower electronic states and Bader charges (95 atoms): 2,308 s on 8 vCPUs (AMD EPYC).", "the phases, bands and saddle relaxed again in r²SCAN, in our DFT code, with steps from PET-MAD (95 atoms): 2,351 s on 8 vCPUs (Intel Xeon).", "tighter r²SCAN relaxations of the phases in our DFT code (95 atoms): 205 s on 8 vCPUs (AMD EPYC).", "r²SCAN single points in our DFT code, with a search for lower electronic states (95 atoms): 1,115 s on 8 vCPUs (Intel Xeon).", "the phases, bands and saddle relaxed again in PBEsol, in our DFT code, with steps from PET-MAD (95 atoms): 1,890 s on 8 vCPUs (Intel Xeon).", "tighter PBEsol relaxations of the phases in our DFT code (95 atoms): 791 s on 8 vCPUs (Intel Xeon).", "PBEsol single points in our DFT code, with a search for lower electronic states (95 atoms): 441 s on 8 vCPUs (Intel Xeon).", "the phases, bands and saddle relaxed again in LDA, in our DFT code, with steps from PET-MAD (95 atoms): 4,611 s on 8 vCPUs (Intel Xeon).", "tighter LDA relaxations of the phases in our DFT code (95 atoms): 260 s on 8 vCPUs (Intel Xeon).", "LDA single points in our DFT code, with a search for lower electronic states (95 atoms): 263 s on 8 vCPUs (Intel Xeon).", "HSE06 single points in our DFT code, with a search for lower electronic states, 2 runs (95 atoms): 15 to 80 s each on one H100."]}